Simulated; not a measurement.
{"formula": "La2IrPt", "space_group": "Amm2", "property": "electric field gradients and quadrupole couplings", "method": {"name": "r²SCAN", "program": "dft", "known_error": "These runs use's own PAW data, which differ from the ground state's."}, "notes": ["The gradients are for atoms at rest. Vzz is the tensor's principal value of largest size. A coupling is the size of eQVzz/h, for the isotope's tabulated quadrupole moment Q (Stone, IAEA, INDC(NDS)-0833, 2021). A site's number counts its element's sites in the structure's order.", "Spin–orbit coupling is left out, which can move the gradients at and beside Ir and Pt. In our tests it moved some heavy elements' by next to nothing, and Bi's in Bi₂Se₃ by over half.", "We haven't compared a gradient at Pt with measurement, so the known error doesn't cover it."], "caution": "Some of these results are doubtful; see the notes after them.", "structure": {"cell": {"a": 4.369, "b": 4.022, "c": 11.186}, "sites": [["La", "2a", 0, 0, 0], ["La", "2b", 0.5, 0, 0.2765], ["Ir", "2a", 0, 0, 0.7335], ["Pt", "2b", 0.5, 0, 0.5534]], "relaxed_in": "r²SCAN", "starting_structure": "a calculated one from the Alexandria database"}, "values": {"sites": {"La1": {"Vzz_1e21_V_per_m2": -2.37, "asymmetry": 0.8, "isotope": "139La", "quadrupole_coupling_size_MHz": 11.8, "highest_NQR_line_MHz": 2.35}, "La2": {"Vzz_1e21_V_per_m2": -2.4, "asymmetry": 0.61, "isotope": "139La", "quadrupole_coupling_size_MHz": 12.0, "highest_NQR_line_MHz": 2.47}, "Ir": {"Vzz_1e21_V_per_m2": 10.2, "asymmetry": 0.01, "Vzz_axis": "along b", "isotope": "191Ir", "quadrupole_coupling_size_MHz": 201, "highest_NQR_line_MHz": 100}, "Pt": {"Vzz_1e21_V_per_m2": 18.4, "asymmetry": 0.31}}}, "ground_state": {"method": "r²SCAN", "program": "dft", "energy_above_hull_meV_per_atom": 19, "magnetic_order": "none"}, "notes_on_the_results": {"notes": ["By Löwdin's projections in the DFT code, Ir's d orbitals hold 8.19 electrons, and dxy + dx²−y² − (dxz + dyz)/2 − dz² is −0.05, with z along the axis of Vzz. These counts move charge from anions to cations, so they compare only between sites with like neighbours, and to about 0.03 electron. A positive imbalance makes Vzz more positive, but uneven p orbitals, which aren't counted, often outweigh it.", "The gradient at Pt is what is left of large parts that cancel.", "The gradient at Ir is less sure than the known error says.", "At La1, La2 and Pt, a coarser mesh of k-points may change the gradient by up to a quarter, or by 0.04 × 10²¹ V/m² where it is small.", "The remaining notes are on the crystal's structure and ground state.", "The crystal lies 19 meV per atom above another structure of this formula, one built by analogy with a form of IrPtSn₂, in space group P-3m1."]}, "run_times": {"this_property": ["r²SCAN single point with electric field gradients (4 atoms, 10,200 k-points): 1.9 min on 16 vCPUs (Intel Xeon).", "r²SCAN single point with electric field gradients on a coarser k-mesh as a check (4 atoms, 4,200 k-points): 4.5 min on 4 vCPUs (Intel Xeon).", "r²SCAN single point (4 atoms, 2,112 k-points): 50 s on 4 vCPUs (AMD EPYC).", "Together these used 52 vCPU-minutes."]}}